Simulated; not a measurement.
{"kind": "the pinning of a ferroelectric domain wall by a point defect", "material": "HfO₂", "phase": "the polar orthorhombic phase (Pca2₁), with its long axis a, its polar and spacer layers of oxygen stacked along b, and its polar axis c. Its non-polar parent is taken as the cubic fluorite", "condition": "a bulk crystal strained across its polar axis, by −1% in both directions, with c relaxed, as in a film", "wall": "180° wall on (010), with the tetragonal pattern kept and the polar layers in register", "domains": "B is A under the operation (−a,b,−c) about a cation's site of the cubic fluorite. The tetragonal pattern is the oxygen columns' alternating shift along a.", "route": "As the wall moves, each oxygen stays within its own tetrahedron of cations.", "defect": "Al in place of Hf, with a charge of −1", "site": "at (0, 0, 0) of the non-polar parent's cell", "method": "Plane-wave PAW DFT at 0 K, with no applied field and no zero-point energy, in our DFT code, whose builds are named with the runs below. The main method is r²SCAN+rVV10, on whose forces the structures were relaxed. The periodic cell has 216 sites and two walls, and is 45 Å long. Its vectors are held at the clean cell's, midway through a step. The defect repeats every 7.3 Å along the wall, one to 53 Å², and every energy is for that area. A uniform background balances its charge, with no correction. Its images make a charged sheet, whose field can attract a wall that is more polarisable than a domain. One wall was put at 4 places, 5.0 Å apart. At each, the defect began on its own site, wherever the switching had carried that, and its diffusion wasn't searched. Deep in a domain the defect lies 13.7 Å or more from either wall. Each time DFT relaxed it, the learned potential PET-MAD then relaxed 11 shaken copies, and DFT tried the lowest other forms that it found, and those from the wall's other places, if any. PET-MAD also relaxed up to 8 starts each time with one nearby oxygen moved by about 1 Å. DFT tried up to three low forms from those, and any like forms from the other places, short of a hop, which lowered none of the structures. A wall's stated distance leaves out any slide or lean of under a fifth of a step. At its lowest place, the host's moves and any empty site count from a clean cell whose wall lies only about there, which can shift them by 0.1 Å or more. A climbing elastic band joins each place to the next. It began on the clean wall's path, and on another too where PET-MAD found a lower one from other orders of the moving rows. The values in r²SCAN, PBEsol, LDA and HSE06 are single points on the main method's structures, stretched to each one's own lattice, which tend to agree better than separate relaxations would. At this wall the LDA can favour the form halfway through a step, where it usually has no point. So its barriers, which count from a band's ends, can lie far under its highest climbs, as they did by 21 to 69% in three alloys that are rich in Zr. Our DFT code's energies are on a shifted 2×2×1 k-mesh, at a cutoff of 540 eV (510 in HSE06). Its search for lower electronic states was on for each of those points, which were closed shells, without spin.", "numerical_checks": "For 55 cases in AlN, GaN and ZnO, a cell of 1.5 or 2 times the area, with longer columns, changed 54 bindings by 0.012 eV on average (7% of their mean size, and 0.15 eV at most, though some under 0.04 eV rose by half or more), and one by 0.22 eV, or 46% (GaN's N vacancy with a charge of +3, which took another form in the wider cell). But the barrier through the defect, less the clean wall's, fell in 46 of the 47 that have one, on average by about 100% of its mean size, and in nine enough to change its sign. For three defects in PbTiO₃, at 2.25 times the area, those two changes were 27% and 87%. For six at HfO₂'s Pbca wall, at twice the area, they were 7% and 104%, and for a charged vacancy the second changed sign. At another of HfO₂'s (010) walls three bindings fell by 8 to 38%, most for a charged vacancy that had held the wall partway through a step. So barriers, and such bindings, hold only for the cell that is named. Other walls of fluorites, and the niobates, hadn't been compared so. In 16 cases VASP's bindings on the same structures differed by 4% on average. Three times as many shaken copies changed none of 15 defects in AlN, HfO₂ and PbTiO₃ by over 1 meV, but shakes can miss a lower form altogether. Only fluorites can have had such starts, and the method says if they did. ", "series": ["The 180° wall on (010), with the tetragonal pattern kept and the polar layers in register, moving so that each oxygen stays within its own tetrahedron of cations, in HfO₂, a bulk crystal strained across its polar axis, by −1% in both directions, with c relaxed, as in a film, with a defect at (0, 0, 0) of the non-polar parent's cell, in a supercell of 216 sites, changing the defect", "The 180° wall on (010), with the tetragonal pattern kept and the polar layers in register, moving so that each oxygen stays within its own tetrahedron of cations, in HfO₂, with Al in place of Hf, with a charge of −1, at (0, 0, 0) of the non-polar parent's cell, changing the biaxial strain"], "lab_check": "No measured wall energy, barrier or binding energy was found for HfO₂ or ZrO₂, so these values are unchecked. Of the first twelve 180° walls calculated in Hf₀.₅Zr₀.₅O₂, the main method's lowest is the one that is locally Pbca, which is the one that has been imaged (PMC8814215). That is a weak test, since earlier calculations agree. A preprint's line scans find more La at two of HfO₂'s walls than in the domains (arXiv:2603.15041), and our mark, set beforehand, was that La paired with a vacancy binds by over 0.05 eV at more than half of the walls. It does so at four of the six that were calculated, one of them by only 0.07 eV, and the other two give no binding, since the vacancy hops. That too is weak, as it tests only a sign, and our rule for telling a hop was settled after those runs.", "doubts": ["Some of these results are doubtful; see the notes after them."], "frame": "The wall lies in the xy plane, with the domain A above it and B below, and a step moves it upwards, so that B grows. From the non-polar parent, A's cations are shifted against its anions towards +x, and B's towards −x, and at a 90° wall both towards +z as well. A row is a line of atoms along x.", "meanings": "The binding energy is how far the lowest of the wall's places lies below the defect deep in the domain that it prefers. It's about zero or negative for a defect that repels the wall. The highest climb is the largest rise from any place to a later one as the wall passes, where steps beyond those calculated are taken to have the clean barrier.", "binding_energy_eV": {"r²SCAN+rVV10": 0.239, "r²SCAN": 0.237, "PBEsol": 0.247, "LDA": 0.311, "HSE06": 0.272}, "energy_deep_in_B_less_that_deep_in_A_eV": {"r²SCAN+rVV10": 0.0, "r²SCAN": 0.001, "PBEsol": 0.0, "LDA": 0.0, "HSE06": 0.0}, "clean_wall's_barrier_eV": {"r²SCAN+rVV10": 0.213, "r²SCAN": 0.235, "PBEsol": 0.182, "LDA": 0.128, "HSE06": 0.193}, "highest_climb_to_pass_the_defect_upwards_and_downwards_eV": {"r²SCAN+rVV10": [0.452, 0.452], "r²SCAN": [0.472, 0.472], "PBEsol": [0.429, 0.429], "LDA": [0.439, 0.439], "HSE06": [0.466, 0.465]}, "agreement": "The methods agree on the sign of the defect's binding energy to the wall, and span 24% of the largest value. The methods agree on the sign of the highest climb to pass the defect, in the harder direction, less the clean wall's barrier, and span 24% of the largest value.", "as_the_wall_passes": {"states": ["defect deep in A", "wall 8.7 Å below the defect", "top of band 1", "wall 1.6 Å below the defect", "top of band 2", "wall 1.2 Å above the defect", "top of band 3", "wall 3.7 Å above the defect", "defect deep in B"], "energies_eV": {"r²SCAN+rVV10": [0.0, -0.014, 0.174, -0.239, 0.014, -0.177, 0.004, -0.059, 0.0], "r²SCAN": [0.0, -0.013, 0.184, -0.237, -0.004, -0.195, -0.016, -0.052, 0.001], "PBEsol": [0.0, -0.014, 0.125, -0.247, -0.006, -0.168, 0.001, -0.068, 0.0], "LDA": [0.0, -0.016, 0.043, -0.311, -0.023, -0.159, -0.005, -0.118, 0.0], "HSE06": [0.0, -0.014, 0.116, -0.272, -0.024, -0.184, -0.04, -0.084, 0.0]}}, "in_r²SCAN+rVV10": {"clean_wall_energy_mJ_per_m2": 465, "single_domain": {"lattice_Å": {"a": 5.179, "b": 4.967, "c": 5.076}, "tensile_stress_GPa": {"a": -5.3, "b": -5.1, "c": 0.0}, "change_of_polarisation_as_the_wall_passes_by_Berry_phases_µC_per_cm2": 114.3}, "deep_in_A": {"Al in place of Hf": {"distances_to_the_nearest_counter_ions_Å": [1.85, 1.85, 1.94, 1.95, 2.0, 2.65, 2.66, 3.15], "Bader_charge": 2.59}, "furthest_move_of_a_host_atom": "O, by 0.24 Å"}, "deep_in_B": {"Al in place of Hf": {"distances_to_the_nearest_counter_ions_Å": [1.84, 1.85, 1.94, 1.95, 2.0, 2.65, 2.66, 3.15], "Bader_charge": 2.59}, "furthest_move_of_a_host_atom": "O, by 0.23 Å"}, "at_the_lowest_of_the_wall's_places": {"Al in place of Hf": {"distances_to_the_nearest_counter_ions_Å": [1.82, 1.84, 1.85, 1.87, 2.49, 2.5, 2.53, 2.76], "Bader_charge": 2.59}, "furthest_move_of_a_host_atom": "O, by 0.29 Å"}}, "from_the_last_filled_level_to_the_first_empty_one_on_the_k-mesh_deep_in_A_deep_in_B_and_at_the_lowest_place_eV": {"about": "The charged sheet bends the bands across this cell, which can narrow these by 1 eV or more, and in a squat cell its images can widen them. So they're neither the crystal's gap nor a lone defect's level.", "r²SCAN+rVV10": [4.65, 4.65, 4.54], "HSE06": [5.74, 5.74, 5.62], "with_the_walls_and_no_defect": {"r²SCAN+rVV10": 5.06, "HSE06": 6.19}}, "structure_in_r²SCAN+rVV10": {"about": "The atoms within 3.9 Å of the defect at the lowest of the wall's places, in Å from it.", "atoms": ["Al 0.000 0.000 0.000", "O 0.949 -0.941 -1.228", "O -1.195 0.906 -1.075", "O -1.094 -1.095 1.009", "O 1.121 0.993 1.121", "O -1.392 1.432 1.492", "O 1.437 -1.633 1.224", "O 1.360 1.577 -1.428", "O -1.576 -1.723 -1.472", "Hf 2.476 -0.168 2.336", "Hf 2.397 -0.061 -2.427", "Hf -2.483 -0.188 2.351", "Hf -0.004 -2.496 2.352", "Hf -2.456 2.416 0.051", "Hf -2.509 -0.029 -2.458", "Hf 2.550 2.441 -0.043", "O 0.731 -0.739 3.385", "Hf -0.046 -2.596 -2.468", "Hf -0.009 2.682 2.380", "Hf -0.030 2.610 -2.488", "Hf -2.526 -2.738 -0.043", "Hf 2.620 -2.763 0.051"]}, "notes_on_the_results": {"doubts": ["At 2 of its places the flat wall was no minimum, and all or part of it moved with no barrier.", "At its lowest place the wall is partway through a step. Holding it there costs more for a larger area, so the binding depends on the defects' spacing."]}, "run_times": ["r²SCAN+rVV10 relaxation of the unit cell in our DFT code, with starts or steps proposed by the learned potential PET-MAD, and its Berry phases, 2 runs (12 atoms): 73 to 95 s each on 8 vCPUs (AMD EPYC).", "r²SCAN+rVV10 relaxations and elastic bands of a clean wall in our DFT code, with starts or steps proposed by the learned potential PET-MAD and a rough term for long-range fields (108 atoms): 9,140 s on 16 vCPUs (Intel Xeon).", "r²SCAN+rVV10 single points in our DFT code, with a search for lower electronic states, 3 runs (108 to 216 atoms): 713 to 4,883 s each on 16 vCPUs (AMD EPYC, AMD EPYC 9755).", "r²SCAN+rVV10 relaxations and elastic bands of the clean wall in the defect's cell, in our DFT code, with starts or steps proposed by the learned potential PET-MAD (216 atoms): 5,732 s on 32 vCPUs (Intel Xeon).", "r²SCAN+rVV10 relaxations of the defect with the wall at one place, in our DFT code, with starts or steps proposed by the learned potential PET-MAD, 6 runs (216 atoms): 313 to 608 s each on 16 vCPUs (AMD EPYC, Intel Xeon).", "r²SCAN+rVV10 relaxations in our DFT code, where the defect's forms at the wall's places differed, from each other's (216 atoms): 10,979 s on 16 vCPUs (Intel Xeon).", "a search by the learned potential PET-MAD for forms of the defect with one anion moved far, and r²SCAN+rVV10 relaxations in our DFT code of any low ones, 6 runs: 110 to 361 s each on 16 vCPUs (Intel Xeon).", "r²SCAN+rVV10 elastic bands of one step of the wall, in our DFT code, with starts or steps proposed by the learned potential PET-MAD, 3 runs (216 atoms): 1,833 to 6,118 s each on 16 vCPUs (AMD EPYC, Intel Xeon).", "r²SCAN relaxation of the unit cell in our DFT code, with starts or steps proposed by the learned potential PET-MAD, and its Berry phases, 2 runs (12 atoms): 61 to 95 s each on 8 vCPUs (AMD EPYC).", "r²SCAN single points in our DFT code, with a search for lower electronic states, 2 runs (216 atoms): 1,873 to 3,953 s each on 16 vCPUs (AMD EPYC, Intel Xeon 6975P-C).", "PBEsol relaxation of the unit cell in our DFT code, with starts or steps proposed by the learned potential PET-MAD, and its Berry phases, 2 runs (12 atoms): 63 to 70 s each on 8 vCPUs (AMD EPYC).", "PBEsol single points in our DFT code, with a search for lower electronic states, 2 runs (216 atoms): 318 to 1,111 s each on 16 vCPUs (AMD EPYC, AMD EPYC 9755).", "LDA relaxation of the unit cell in our DFT code, with starts or steps proposed by the learned potential PET-MAD, and its Berry phases, 2 runs (12 atoms): 55 to 97 s each on 8 vCPUs (AMD EPYC).", "LDA single points in our DFT code, with a search for lower electronic states, 2 runs (216 atoms): 1,158 to 1,551 s each on 16 vCPUs (AMD EPYC 9755, Intel Xeon).", "HSE06 relaxation of the unit cell in our DFT code, with starts or steps proposed by the learned potential PET-MAD, 2 runs (12 atoms): 63 to 91 s each on 8 vCPUs (AMD EPYC).", "HSE06 single points in our DFT code, with a search for lower electronic states (216 atoms): 6,193 s on 32 vCPUs (Intel Xeon).", "HSE06 single points in our DFT code, with a search for lower electronic states (216 atoms): 310 s on one H100."]}